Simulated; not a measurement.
{"formula": "BiNiO3", "space_group": "R3", "property": "spontaneous polarisation and its reversal", "method": {"name": "r²SCAN+U (U = 2.4 eV on Ni), with a search for a non-polar structure from which the Berry phase could be followed, at 0 K", "program": "The DFT code, with our own scripts for that search", "known_error": "The error of these figures isn't known, since our tests against measurement counted no such run."}, "notes": ["Those differ slightly, which adds to the error of any difference between the runs, and can by itself fail a check.", "The search went on to far references, which take a large shear, or a shift of over 1.2 Å for some atom or 0.56 Å as a root mean square.", "Of six far references that were found, DFT was given only the two that a learned potential, PET-OMat, chose after relaxing each itself. No value here is the potential's.", "The values leave out spin–orbit coupling.", "The remaining notes are on the crystal's structure and ground state.", "In our tests on oxides of divalent Mn or Ni, the gap in r²SCAN with a U was mostly too narrow, by up to 1.8 eV.", "r²SCAN+U can choose the wrong magnetic order, or give one to a crystal that really has none."], "structure": {"cell": {"a": 5.439, "c": 14.417}, "sites": [["Bi", "3a", 0, 0, 0], ["Bi", "3a", 0, 0, 0.4866], ["Ni", "3a", 0, 0, 0.205], ["Ni", "3a", 0, 0, 0.7015], ["O", "9b", 0.0343, 0.6861, 0.2758], ["O", "9b", 0.0787, 0.356, 0.7708]], "relaxed_in": "r²SCAN+U (U = 2.4 eV on Ni)", "starting_structure": "a calculated one from the Alexandria database"}, "values": {"spontaneous_polarisation_μC_per_cm2": null, "switching_barrier_upper_bound_meV_per_atom": null, "polar_well_depth_upper_bound_meV_per_atom": null, "ideal_switching_field_upper_bound_MV_per_cm": null}, "ground_state": {"method": "r²SCAN+U", "program": "dft", "energy_above_hull_meV_per_atom": 37, "magnetic_order": "ferrimagnetic"}, "notes_on_the_results": {"notes": ["No polarisation or barrier is given. The reference is a non-polar structure halfway to the reversed crystal, but it came out with no gap, or one under 0.15 eV, which in a magnet may be a failing of the calculation. Each atom is taken straight to a nearby place of its kind in the reversed copy, so routes on which a group turns far, and most on which layers slide, aren't tried.", "Relaxed with its symmetry held, the reference has space group R-3, and came out 75.3 meV per atom above the crystal.", "With its own axes and origin, it has a = 5.551 Å and c = 13.698 Å, with Bi at 6c (0, 0, 0.2205), Ni at 3a (0, 0, 0), Ni at 3b (0, 0, 0.5) and O at 18f (0.0245, 0.4122, 0.7592).", "Another reference, in space group R-3c, lies 242 meV per atom above the crystal. It gives no polarisation, since it came out with no gap, or one under 0.15 eV, which in a magnet may be a failing of the calculation.", "The calculations for the lowest reference didn't settle, so no depth is given for the polar well.", "A far one, in space group R-3m, lies 192 meV per atom above the crystal. It gives no polarisation, since it came out with no gap, or one under 0.15 eV, which in a magnet may be a failing of the calculation.", "The remaining notes are on the crystal's structure and ground state.", "Its opposed Ni moments are equal, as in an antiferromagnet, and it counts as ferrimagnetic only because no symmetry relates their sites."]}, "run_times": {"this_property": ["r²SCAN+U relaxation, 9 runs (10 atoms, spin-polarised): from 10 s (7×7×7 k-mesh, 2 steps) to 1.9 min (168 k-points, 26 steps) on 16 vCPUs (AMD EPYC), summing to 4.3 min.", "r²SCAN+U single point (10 atoms, 7×7×7 k-mesh, spin-polarised): 30 s on 4 vCPUs (AMD EPYC).", "r²SCAN+U single point, 4 runs (10 atoms, spin-polarised): from 15 s (320 k-points) to 43 s (9×9×9 k-mesh) on 16 vCPUs, summing to 1.8 min.", "The learned potential PET-OMat, screening of polarisation-switching paths (10 atoms, 6 paths): 21 s on 4 vCPUs (Intel Xeon).", "r²SCAN+U relaxation, 2 runs (10 atoms, spin-polarised): 75 s (7×7×7 k-mesh, 9 steps) and 4.0 min (162 k-points, 13 steps) on 16 vCPUs (AMD EPYC).", "r²SCAN+U single point (10 atoms, 9×9×9 k-mesh, spin-polarised): 47 s on 16 vCPUs (Intel Xeon).", "Together these used 3.3 vCPU-hours."]}}